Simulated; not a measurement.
{"formula": "CsHoCdTe3", "space_group": "Cmcm", "property": "electronic permittivity and Born charges", "method": {"name": "HSE06 perturbation theory, with the ions held, on the structure from r²SCAN+rVV10", "program": "our DFT code", "known_error": "In our tests of HSE06 on 19 crystals without moments, the electronic permittivity was typically 2% from the measured one, and at worst 35% too low, but no tested crystal had 4f in the core."}, "notes": ["The structure's stability wasn't tested in HSE06.", "The values leave out spin–orbit coupling.", "The remaining notes are on the crystal's structure and ground state.", "Ho is calculated as trivalent, with its 4f electrons held in the core, so their moment and levels are left out. Its PAW file is pslibrary's, regenerated with an added f projector that was set by agreement with VASP.", "The gap in r²SCAN+rVV10 is typically 20 to 30% too narrow, by our tests.", "With spin–orbit coupling a gap in r²SCAN+rVV10 is usually too narrow, so it needn't be nearer the real one than the gap without.", "The ground state's values with spin–orbit coupling are our DFT code's without it, plus the changes that VASP finds in r²SCAN, since our DFT code can't add it with our PAW files that hold 4f electrons in the core."], "caution": "Some of these results are doubtful; see the notes after them.", "structure": {"cell": {"a": 4.476, "b": 16.729, "c": 11.731}, "sites": [["Cs", "4c", 0, 0.2512, 0.25], ["Ho", "4a", 0, 0, 0], ["Cd", "4c", 0, 0.5414, 0.25], ["Te", "4c", 0, 0.936, 0.25], ["Te", "8f", 0, 0.3758, 0.5442]], "relaxed_in": "r²SCAN+rVV10", "starting_structure": "a measured one from the Crystallography Open Database"}, "values": {"electronic_permittivity": null, "refractive_index": null, "principal_refractive_indices": null, "birefringence": null, "reflectance_below_the_gap": null, "electronic_polarisability_Å3_per_formula_unit": null, "electronic_permittivity_tensor": null, "born_charges_e": null}, "ground_state": {"method": "r²SCAN+rVV10", "program": "our DFT code", "energy_above_hull_meV_per_atom": 0, "magnetic_order_without_4f_moments": "none"}, "notes_on_the_results": {"notes": ["The field's first k-mesh was too coarse, so HSE06's response is from a finer one.", "The numbers that follow are only as calculated, and are too unsure to count as results. The response to a field didn't converge with the k-points of our usual mesh, nor with those of a finer one.", "Electronic permittivity ε∞, with the ions held: 6.37 along a, 4.75 along b and 6.62 along c, with a mean of 5.91. Well below the gap and above the vibrations, the mean gives a refractive index of 2.431, and the birefringence is 0.393.", "Born charges in e, as means over directions: Cs +1.46 (principal values +1.12, +1.33 and +1.92), Ho +3.50 (principal values +1.70, +4.33 and +4.47), Cd +1.56 (principal values +0.83, +1.88 and +1.97), Te1 −2.21 (principal values −3.20, −2.19 and −1.23), Te2 −2.15 (principal values −2.64, −2.22 and −1.61).", "The remaining notes are on the crystal's structure and ground state.", "The ground state's band edges weren't searched for again with spin–orbit coupling, so its gap with that may be too wide."]}, "run_times": {"this_property": ["Our DFT code, HSE06 single point (12 atoms, 12 k-points): 76 s on 16 vCPUs (AMD EPYC).", "Our DFT code, HSE06 DFPT permittivity and Born charges with their ground state, 2 runs (12 atoms): 15 min (12 k-points) and 6.6 h (60 k-points) on 32 vCPUs (AMD EPYC).", "Our DFT code, r²SCAN DFPT permittivity and Born charges with their ground state (12 atoms, 12 k-points): 7.0 min on 4 vCPUs (AMD EPYC).", "Our DFT code, r²SCAN DFPT permittivity and Born charges with their ground state, 2 runs (12 atoms): 4.1 min (60 k-points) and 4.9 min (48 k-points, 256-point k-mesh for the field's response in a reduced basis) on 16 vCPUs (AMD EPYC).", "Together these used 221 vCPU-hours."]}}